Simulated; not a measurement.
{"material": "amorphous Al₇₆Ba₁₂Sr₁₂ oxynitride with 31% N", "nominal_atomic_percent": {"Al": 34.63, "Ba": 5.47, "N": 16.88, "O": 37.56, "Sr": 5.47}, "how_its_cells_were_made": "The learned potential PET-MAD-S 1.6 cooled 6 melts of about 101 atoms (starting temperature 3400 to 4000 K) at 75 to 89 K/ps, with its pressure corrected to DFT's, to 45% of their starting temperature, and then to 300 K in a few ps. VASP, in r²SCAN+rVV10 without spin, then relaxed each glass's atoms and volume at 0 K. Springs kept the hot anions from pairing. So fast a quench leaves more disorder than a real glass has, and the composition may really crystallise or unmix.", "cell": "Number 4 of 6. One cell's values scatter about the glass's.", "atoms_in_the_cell": {"Al": 35, "Ba": 6, "N": 17, "O": 38, "Sr": 5}, "structure": {"method": "A learned potential's quench, last relaxed in r²SCAN+rVV10 by our DFT code.", "cubic_cell_side_angstrom": 11.006, "positions_angstrom": {"Al": [[2.11, 4.95, 7.79], [2.45, 7.65, 6.28], [8.48, 7.63, 9.18], [1.34, 10.36, 6.97], [2.42, 4.81, 10.19], [10.67, 8.78, 0.23], [2.95, 1.92, 6.73], [5.59, 10.27, 0.68], [1.01, 3.08, 0.83], [4.29, 4.04, 4.27], [0.95, 7.79, 9.1], [5.08, 0.33, 8.78], [6.09, 1.69, 2.92], [5.94, 1.73, 10.92], [1.69, 9.72, 4.12], [8.58, 1.8, 3.92], [4.08, 9.71, 7.15], [1.71, 4.56, 5.17], [7.15, 9.14, 6.86], [7.7, 2.88, 9.33], [7.82, 7.94, 1.08], [2.0, 1.45, 9.47], [10.04, 8.47, 3.02], [9.52, 10.44, 5.19], [8.46, 10.56, 1.94], [3.69, 3.52, 1.42], [4.49, 3.08, 9.12], [5.45, 6.72, 6.19], [2.9, 9.68, 10.51], [10.57, 4.01, 3.07], [3.24, 0.8, 1.63], [8.78, 2.66, 1.39], [7.71, 5.25, 7.78], [3.72, 0.77, 4.55], [9.1, 6.2, 2.3]], "Ba": [[5.31, 8.95, 3.72], [1.96, 6.81, 2.19], [6.41, 1.96, 6.3], [9.32, 10.94, 9.06], [4.95, 7.44, 9.36], [6.42, 5.03, 0.69]], "N": [[6.09, 2.14, 8.93], [3.86, 2.51, 5.26], [7.94, 1.25, 2.28], [1.43, 8.6, 10.71], [2.36, 2.38, 1.82], [9.66, 7.68, 1.33], [3.89, 9.87, 8.96], [8.9, 4.4, 2.19], [1.23, 8.54, 7.4], [1.32, 5.94, 9.16], [2.97, 10.96, 6.16], [9.08, 9.91, 3.52], [5.14, 0.9, 1.44], [2.78, 10.89, 3.21], [4.19, 7.93, 6.68], [3.56, 1.68, 8.45], [1.52, 3.19, 10.07]], "O": [[6.74, 7.88, 5.66], [9.76, 6.88, 3.83], [8.87, 9.51, 6.51], [1.96, 5.93, 6.32], [0.57, 4.6, 1.69], [1.74, 3.46, 6.74], [4.26, 9.14, 0.66], [10.22, 2.35, 3.59], [0.9, 0.58, 8.23], [7.34, 6.8, 2.34], [6.14, 5.94, 7.58], [7.06, 9.51, 1.4], [0.64, 9.1, 2.81], [0.35, 10.37, 5.36], [7.1, 2.78, 4.08], [10.38, 2.33, 0.74], [2.43, 0.36, 10.97], [8.86, 1.04, 5.49], [7.7, 4.61, 9.42], [9.01, 6.41, 8.04], [5.47, 0.51, 4.16], [2.29, 8.15, 4.6], [2.78, 4.83, 3.85], [7.34, 8.74, 8.53], [5.81, 10.44, 7.13], [3.35, 5.15, 0.65], [0.05, 4.57, 4.69], [9.24, 2.42, 8.7], [7.53, 2.62, 0.11], [8.22, 4.18, 6.52], [3.63, 4.63, 8.76], [4.7, 3.09, 10.92], [5.22, 5.42, 4.98], [9.74, 10.3, 0.65], [7.47, 7.19, 10.57], [6.18, 0.02, 10.22], [5.0, 3.49, 2.67], [10.09, 8.28, 9.57]], "Sr": [[10.27, 7.28, 6.19], [10.24, 4.58, 9.95], [10.24, 2.8, 6.51], [7.53, 5.14, 4.44], [0.34, 0.55, 2.25]]}}, "density": {"method": "The volume that VASP's r²SCAN+rVV10 gave after the learned potential's quench.", "known_error": "It was 4% from the measured density (root mean square) in 45 oxide glasses and dense films.", "g_per_cm3": 3.8}, "thermal_conductivity": {"method": "Calculated by the harmonic theory of Allen and Feldman, in r²SCAN+rVV10 without spin, by our plane-wave PAW DFT code. That relaxed the cell's atoms again at its volume, to 0.003 eV/Å, and found its force constants by perturbation theory, at 500 eV and Γ. They were interpolated to 4×4×4 wavevectors, with the long-ranged forces of the Born charges. A mode's diffusivity sums its couplings to the others by the heat flux, and we gave that sum's delta function a Gaussian's standard deviation of 1.4 meV, which is four spacings of the lower half of the modes. The modes have Bose–Einstein statistics, and the structure is frozen at every temperature. Anharmonicity, the long free paths of sound waves, any electrons' heat and a film's interfaces are left out.", "known_error": "It usually reads low, and it failed its check on films. For about 55 bulk oxide glasses at room temperature, it gave a median 0.8 of the measured value, and 0.65 to 1.1 for eight in ten. About a quarter of those were measured as diffusivities, which we multiplied by our own heat capacities. For 19 oxide and nitride films the median was 0.8 too, but that range was 0.5 to 1.6, and it predicted the changes between one laboratory's films no better than assuming none. In–Zn and In–Ga–Zn oxides read 0.45 to 0.75, and no oxide of Hf or Zr could be checked. Other temperatures are nearly unchecked, and the cold values can be much lower still, as Si₃N₄'s was at 100 K.", "at_300_k_w_per_m_k": 0.896, "along_x_y_and_z_at_300_k_w_per_m_k": [0.833, 0.913, 0.942], "by_temperature_w_per_m_k": {"100 K": 0.373, "150 K": 0.567, "200 K": 0.712, "250 K": 0.818, "300 K": 0.896, "400 K": 0.995, "500 K": 1.05, "600 K": 1.09}}, "dielectric_response": {"method": "Perturbation theory in r²SCAN+rVV10 by our DFT code, on a shifted 2×2×2 mesh, with the ions' part from the harmonic modes at Γ. One soft mode can dominate that part in a cell.", "known_error": "These weren't themselves checked against measurements. In 356 oxide cells both constants were a median 2% above those of a method in VASP, whose static constant erred by about 25% against measured oxides. That one was 1.6 to 1.8 times too high for five of nine films with much La or Zr, and only 0.4 to 0.6 of the four highest measured constants, those of Nb₂O₅, SrTa₂O₆, LaLuO₃ and a bismuth borate.", "electronic_dielectric_constant": 3.43, "static_dielectric_constant": 11.3, "mean_born_charges_e": {"Al": 2.52, "Ba": 2.7, "N": -2.31, "O": -2.04, "Sr": 2.48}}, "run_times": ["r²SCAN+rVV10 relaxation, perturbation theory with a field and Allen–Feldman sums in our DFT code (101 atoms): 395 s on 16 vCPUs (AMD EPYC)."]}